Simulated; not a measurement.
{"formula": "PON", "space_group": "P3_2", "property": "spin–orbit splittings at the band edges", "method": {"name": "r²SCAN with spin–orbit coupling", "program": "dft", "known_error": "In our tests on 11 semiconductors with no atom heavier than tellurium, r²SCAN's split-off energies were typically 5% under the measured ones (in Carrier and Wei, arXiv:cond-mat/0403409), while its gaps are usually too narrow, and its spin splittings have had only one test against measurement (Sakano et al., arXiv:1205.3005)."}, "notes": ["The bands, and so the gap, were made self-consistent with spin–orbit coupling, with no atom moved.", "Coordinates of k are in the reciprocal axes of the conventional cell.", "The remaining notes are on the crystal's structure and ground state.", "The gap in r²SCAN is typically 20 to 30% too narrow, by our tests."], "structure": {"cell": {"a": 4.713, "c": 5.229}, "sites": [["P", "3a", 0.0132, 0.4722, 0], ["O", "3a", 0.4255, 0.2856, 0.4344], ["N", "3a", 0.12, 0.7333, 0.2167]], "relaxed_in": "r²SCAN", "starting_structure": "a calculated one from the Alexandria database"}, "values": {"r²SCAN_gap_without_the_coupling_eV": 6.19, "r²SCAN_gap_with_the_coupling_eV": 6.18, "valence_top_at": "M", "conduction_bottom_at": "near k = (0.21, −0.02, 0.17)", "valence_spin_splitting_meV": 0, "valence_spin_splitting_coefficient_α_eV_Å": "under 0.05", "conduction_spin_splitting_meV": 18}, "ground_state": {"method": "r²SCAN", "program": "dft", "energy_above_hull_meV_per_atom": 27, "magnetic_order": "none"}, "notes_on_the_results": {"notes": ["Without the coupling, neither edge is a threefold level that lies clear of the other bands, so no split-off energy is given.", "Spins at the valence edge: the band's two branches lie within 1 meV of each other. Near M they have no splitting that is linear in k, or one with a coefficient under 0.05 eV Å. The fit gives about 0.007, which is too small to be resolved here.", "Spins at the conduction edge: the band's two branches lie 18 meV apart. The edge is a valley away from the k-points at which time reversal makes them meet, so it has no linear coefficient.", "The remaining notes are on the crystal's structure and ground state.", "The crystal lies 27 meV per atom above another structure of this formula, one from the Materials Project in space group I2_12_12_1."]}, "run_times": {"this_property": ["r²SCAN+SOC single point with band energies (9 atoms, 5×5×5 k-mesh, with a search for the band edges over many further k-points): 9 s on 16 vCPUs (AMD EPYC)."]}}